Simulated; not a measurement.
{"what": "the Si 2p and C 1s XPS lines at a defect", "defect": "a vacancy of O", "place": "2.0 Å into the amorphous SiO₂ from interface 1, the Si face, (0001), of 4H-SiC under nitrided SiO₂", "stack": "nitrided SiO₂ on the polar faces of 4H-SiC", "series": ["XPS lines: the O vacancy in a stack of nitrided SiO₂ on the polar faces of 4H-SiC, by its depth at interface 1, the Si face, (0001), of 4H-SiC under nitrided SiO₂"], "model": "The clean cell has 283 atoms and is 11.1 × 11.1 Å in the plane. It repeats 15 Å of 4H-SiC and 12 Å of amorphous SiO₂, with no vacuum. In the plane the 4H-SiC has r²SCAN's lattice constant (a = 3.078 Å). The film is one small, fully bonded network of about 2.3 g/cm³, which stands in for the glass. It has five N atoms near interface 1, but its band edges and permittivity are taken as the pure oxide's. Interface 1 has six Si–O and five Si–N bonds to the film, with one C adatom on three Si. Interface 2 has three C–Si and three C–O bonds to the film, with eight threefold N atoms in place of C. The cell is one of 48 networks that were annealed by switching bonds under a model of springs, with three H atoms on chosen sorts of site. The learned potential PET-MAD relaxed the lowest, and r²SCAN chose among eight for a low energy, a clean gap, a small field in the channel and a usual density. The cell was aged until 47 anneals and pushes with PET-MAD proposed nothing that r²SCAN put 0.01 eV lower. r²SCAN then relaxed its atoms and its period. A real interface has many local structures, and this is only one.", "method": "XPS binding energies by ΔSCF in VASP 6.6.1, with plane waves to 420 eV and PAW potentials, in the screened hybrid HSE06, the meta-GGA r²SCAN and the GGA PBEsol, each self-consistent. A binding energy is the total energy with one core electron taken from one atom, less the ground state's, with the atoms held. The valence electrons relax about the hole. The hole is spherical and has no spin, and the other core electrons are frozen, so there are no multiplets, spin–orbit splittings, satellites or widths. The structures were relaxed beforehand in our DFT code's HSE06. The runs have the one k-point (¼, ¼, ¼). The electron leaves the cell, and the hole's periodic images are removed by this study's own solution of Komsa and Pasquarello's model, with the layers' calculated optical permittivities. That leaves a lone hole at its nearest interface, with the thick layer on each side going on for ever, and with any layer of under 8.5 Å between them as it is. No layer has free carriers. The defect has the lowest form that a search found near its site, from starts that were built by rule or proposed by learned potentials. It's named as it was built, and its bonds show what it became. Only a few of the added and near atoms have a hole. Most near ones were picked for a bond to an added atom or for the largest change of their potential in our DFT code, so they aren't typical. Each charge has the spin that a search for lower electronic states found in our DFT code, and keeps it with the hole. Of the charges that stayed at the defect, those given are up to three that HSE06 has lowest as the Fermi level crosses the gap of 4H-SiC, with the one at its top, and the neutral one of a bare O vacancy. None under −4 was tried, and those over +4 only for some impurities and added protons. The defect's own images are removed by that model too, with static permittivities, and its cell is lined up with the clean stack at the far atoms. The PAW files are C, H, N, O and Si_GW. VASP's warning from BRMIX comes once, as a charged cell's run starts from neutral atoms' densities, and is harmless there. Where mixing didn't settle, a run went on by direct minimisation, and any error from FEXCP is that first try's.", "known_errors": "Against measurements, this study's HSE06 values (r²SCAN's at metals) were off on average by 0.32 eV (28.4%) in 55 shifts of atoms at interfaces or defects (with the right sign in 50 of the 51 of 0.3 eV or more), 0.33 eV (12.1%) in 16 shifts between layers (with the right sign in 16 of the 16 of 0.3 eV or more) and 0.42 eV (42% of a typical shift of 1 eV) in 38 lines counted from another element's or from a metal's Fermi level. Our marks are 25% with nine right signs in ten for each of the first two groups, and 0.5 eV for the third. By those, the first misses. Without GeO₂'s values, whose miss led us to change Ge's PAW file, the first group was 0.29 eV (26.6%) off, and the first misses. 49 more measured values have no calculated one. A measured peak's assignment to a bonding is itself often inferred, and some were measured on another shell, as Ga's and Ge's 3d. Of the shifts in the first two groups, Si's 36 were 0.20 eV (10.8%) off. As a test of the frozen core, HSE06's shifts between gas molecules were set against all-electron ΔSCF in PySCF: Si 2p was, on average over 5 shifts, 0.26 eV (12%) too large; C 1s was, on average over 6 shifts, 0.09 eV (2%) off, mostly too large. In r²SCAN, a cell of twice the area moved six shifts in three clean stacks by up to 0.04 eV (4% of a shift of 1 eV), and a 4 × 4 mesh of k-points by up to 0.01. A shift between two layers includes this model's interface dipole. Its error can only be judged from the band offsets, which have the functional's own error too. Over this study's defects the size checks average 0.02, 0.03 and 0.07 eV at charges 0, ±1 and ±2 (about 9, 3 and 6% of the initial-state changes), though far-reaching forms have none. At ±3 and ±4, where few have one, the correction for the defect's images averages 0.4 eV (25%). No higher charge has one, so those are the least sure. ", "notes": ["With the defect in charge +2, Si210 lies 1.4 Å from its own site in the clean stack.", "With the defect in charge +1, the carrier's largest share is on Si166, to which the missing atom wasn't bonded; Si210 lies 1.4 Å from its own site in the clean stack.", "An unpaired electron splits the lines of the atoms that it lies on, and the values are of the mean.", "No value is given where the hole pulls an empty level under the filled ones, and draws electrons into it, which sudden photoemission need not do. That is so in PBEsol for Si210 in charge +1."], "conventions": "A shift is positive where the binding energy is higher, and counts from a layer's mean line in the clean stack: Si 2p and C 1s from that of the 4H-SiC. A mean line is that of the layer's regular inner atoms, with their mean initial state and the mean screening of up to three of them. A shift's initial-state part is that of the core's Kohn–Sham level in the ground state, and its final-state part is the rest, which comes from how the hole is screened. Each binding energy is calculated as a difference from the same line in a gas, and put on an absolute scale by the measured Si 2p at 107.3 eV in SiH₄ (as given in Ozaki, arXiv:1607.05544, 2016) and C 1s at 290.91 eV in CH₄ (as given in Huang, J. Chem. Theory Comput., 20, 7990, 2024). A shift uses no measured value. The valence edge of 4H-SiC is its bulk's, at the layer's middle in the clean stack, in each functional's own bands, and a crystal's includes spin–orbit coupling. Its distance from this cell's last filled level is our DFT code's, with r²SCAN's for PBEsol. A measurement from the Fermi level is higher by that level's height over the edge. An IAO charge is an atom's charge in our DFT code's intrinsic atomic orbitals, in HSE06, without the hole. Atoms keep their numbers in the clean stack. A depth counts from the plane that divides two layers, which an interface's own atoms can lie on either side of. Interface 1 is the Si face, (0001), of 4H-SiC under nitrided SiO₂. Interface 2 is the C face, (000-1), of 4H-SiC under nitrided SiO₂. Added atoms follow the last. A change is an atom's binding energy with the defect, less its own in the clean stack. Places in Å count from the defect's centre, with z across the layers. In the model of the images the defect is three Gaussian charges of either sign, at that centre and 4 Å above and below it, which add up to its own and are fitted to the far atoms' levels. A size check is what a cell of twice the area, relaxed again, would add to a line's initial-state part, going by the potential at that atom in our DFT code's HSE06. The values don't include it.", "mean_lines_of_the_clean_stack": [{"line": "Si 2p", "layer": "4H-SiC", "inner_atoms": 60, "of_which_a_hole_counts_in_the_mean": 1, "shift_eV": "the zero", "Si 2p binding energy from the valence edge of 4H-SiC, eV": {"HSE06": 99.23, "r²SCAN": 99.57, "PBEsol": 99.78}, "standard_deviation_of_their_initial_state_shifts_in_PBEsol_eV": 0.13, "slope_of_the_layer's_initial_state_shifts_along_z_in_PBEsol_eV_per_nm": -0.12, "part of the line that is screening by the other layers, in the continuum model, eV": 0.04}, {"line": "C 1s", "layer": "4H-SiC", "inner_atoms": 60, "of_which_a_hole_counts_in_the_mean": 1, "shift_eV": "the zero", "C 1s binding energy from the valence edge of 4H-SiC, eV": {"HSE06": 281.51, "r²SCAN": 281.8, "PBEsol": 282.26}, "standard_deviation_of_their_initial_state_shifts_in_PBEsol_eV": 0.09, "slope_of_the_layer's_initial_state_shifts_along_z_in_PBEsol_eV_per_nm": -0.12, "part of the line that is screening by the other layers, in the continuum model, eV": 0.04}, {"line": "Si 2p", "layer": "amorphous SiO₂", "inner_atoms": 17, "of_which_a_hole_counts_in_the_mean": 3, "shift_eV": {"HSE06": 2.66, "r²SCAN": 2.72, "PBEsol": 2.51}, "Si 2p binding energy from the valence edge of 4H-SiC, eV": {"HSE06": 101.89, "r²SCAN": 102.29, "PBEsol": 102.29}, "standard_deviation_of_their_initial_state_shifts_in_PBEsol_eV": 0.18, "slope_of_the_layer's_initial_state_shifts_along_z_in_PBEsol_eV_per_nm": -0.11, "part of the line that is screening by the other layers, in the continuum model, eV": -0.16}], "the_same_atoms_in_the_clean_stack": [{"atom": "Si210", "place": "1.7 Å into the amorphous SiO₂ from interface 1", "bonds_angstrom": {"O226": 1.59, "O232": 1.617, "O282": 1.648, "N186": 1.721}, "iao_charge": 1.73, "Si 2p shift, eV": {"HSE06": 1.91, "r²SCAN": 1.97, "PBEsol": 1.77}, "parts_of_PBEsol's_shift_eV": {"initial_state": 0.71, "final_state": 1.06}}, {"atom": "Si211", "place": "2.5 Å into the amorphous SiO₂ from interface 1", "bonds_angstrom": {"O278": 1.632, "O234": 1.643, "O282": 1.644, "N189": 1.749}, "iao_charge": 1.72, "Si 2p shift, eV": {"HSE06": 2.21, "r²SCAN": 2.25, "PBEsol": 2.05}, "parts_of_PBEsol's_shift_eV": {"initial_state": 1.02, "final_state": 1.03}}, {"atom": "C181", "place": "0.5 Å into the amorphous SiO₂ from interface 1", "bonds_angstrom": {"H182": 1.088, "Si166": 1.983, "Si178": 2.012, "Si168": 2.013}, "iao_charge": -0.79, "C 1s shift, eV": {"HSE06": 0.48, "r²SCAN": 0.48, "PBEsol": 0.39}, "parts_of_PBEsol's_shift_eV": {"initial_state": 0.58, "final_state": -0.19}}], "with_the_defect": [{"charge": "+2", "net_spin_moment_mu_B": 0, "Fermi levels at which our DFT code's HSE06 has it lowest of the charges that stayed at the defect, in eV over the valence edge of 4H-SiC where that layer comes nearest, in a gap of 3.13 eV": [0.0, 1.34], "place": "2.0 Å into the amorphous SiO₂ from interface 1", "new_bonds_angstrom": {"C181–Si211": 1.92, "H183–Si210": 1.65}, "broken_bonds_angstrom": {"Si166–C181": 3.47}, "atoms_with_a_hole": [{"atom": "Si210", "which": "3.0 Å from the defect's centre", "place": "1.4 Å into the amorphous SiO₂ from interface 1", "bonds_angstrom": {"O226": 1.564, "O232": 1.606, "H183": 1.649, "N186": 1.662}, "iao_charge": 1.64, "Si 2p shift, eV": {"HSE06": 2.92, "r²SCAN": 2.88, "PBEsol": 2.62}, "parts_of_PBEsol's_shift_eV": {"initial_state": 1.99, "final_state": 0.63}, "change_eV": {"HSE06": 1.01, "r²SCAN": 0.91, "PBEsol": 0.85}, "parts_of_PBEsol's_change_eV": {"initial_state": 1.29, "final_state": -0.44}, "size_check_eV": -0.02}, {"atom": "Si211", "which": "1.8 Å from the defect's centre", "place": "2.2 Å into the amorphous SiO₂ from interface 1", "bonds_angstrom": {"O278": 1.642, "O234": 1.675, "N189": 1.759, "C181": 1.92}, "iao_charge": 1.57, "Si 2p shift, eV": {"HSE06": 2.22, "r²SCAN": 2.23, "PBEsol": 2.05}, "parts_of_PBEsol's_shift_eV": {"initial_state": 1.48, "final_state": 0.57}, "change_eV": {"HSE06": 0.01, "r²SCAN": -0.03, "PBEsol": 0.01}, "parts_of_PBEsol's_change_eV": {"initial_state": 0.46, "final_state": -0.45}, "size_check_eV": -0.04}, {"atom": "C181", "which": "2.2 Å from the defect's centre", "place": "0.9 Å into the amorphous SiO₂ from interface 1", "bonds_angstrom": {"H182": 1.099, "Si211": 1.92, "Si178": 1.995, "Si168": 2.145}, "iao_charge": -0.9, "C 1s shift, eV": {"HSE06": 1.51, "r²SCAN": 1.48, "PBEsol": 1.36}, "parts_of_PBEsol's_shift_eV": {"initial_state": 1.48, "final_state": -0.12}, "change_eV": {"HSE06": 1.03, "r²SCAN": 1.0, "PBEsol": 0.97}, "parts_of_PBEsol's_change_eV": {"initial_state": 0.9, "final_state": 0.07}, "size_check_eV": -0.02}], "near_atoms_angstrom": {"O278": [0.56, 1.4, 0.42], "Si211": [1.81, 0.36, 0.15], "C181": [1.59, -1.09, -1.09], "H182": [1.36, -2.05, -0.61], "O234": [2.1, 0.06, 1.77], "Si178": [0.34, -0.87, -2.63], "Si205": [0.19, 2.92, -0.02], "N186": [-1.08, 2.5, -1.12], "O232": [-2.72, 0.22, -1.17], "Si210": [-2.43, 1.69, -0.6], "N189": [2.73, 1.37, -0.95], "O246": [-0.15, 0.5, 3.25], "O226": [-2.71, 1.82, 0.93], "C153": [0.63, 0.89, -3.25], "Si218": [1.47, 0.76, 3.17], "Si179": [-0.7, 2.16, -2.79], "C160": [-1.46, -1.34, -3.22]}, "PBEsol's initial-state changes of the near atoms' lines, with no hole, eV": {"O278 1s": 0.75, "Si211 2p": 0.46, "C181 1s": 0.9, "O234 1s": 0.59, "Si178 2p": 1.15, "Si205 2p": 0.86, "N186 1s": 1.11, "O232 1s": 1.25, "Si210 2p": 1.29, "N189 1s": 0.17, "O246 1s": 0.58, "O226 1s": 1.4, "C153 1s": 0.83, "Si218 2p": 0.61, "Si179 2p": 0.98, "C160 1s": 1.2}}, {"charge": "+1", "net_spin_moment_mu_B": 1, "hirshfeld_spins_in_dft's_HSE06": {"Si166": 0.56}, "Fermi levels at which our DFT code's HSE06 has it lowest of the charges that stayed at the defect, in eV over the valence edge of 4H-SiC where that layer comes nearest, in a gap of 3.13 eV": [1.34, 2.23], "place": "2.0 Å into the amorphous SiO₂ from interface 1", "new_bonds_angstrom": {"C181–Si211": 1.9, "H183–Si210": 1.64}, "broken_bonds_angstrom": {"Si166–C181": 3.3}, "atoms_with_a_hole": [{"atom": "Si210", "which": "3.0 Å from the defect's centre", "place": "1.4 Å into the amorphous SiO₂ from interface 1", "bonds_angstrom": {"O226": 1.568, "O232": 1.605, "H183": 1.64, "N186": 1.66}, "iao_charge": 1.63, "Si 2p shift, eV": {"HSE06": 2.6, "r²SCAN": 2.57}, "change_eV": {"HSE06": 0.69, "r²SCAN": 0.6}, "size_check_eV": 0.02}, {"atom": "Si211", "which": "1.9 Å from the defect's centre", "place": "2.1 Å into the amorphous SiO₂ from interface 1", "bonds_angstrom": {"O278": 1.645, "O234": 1.686, "N189": 1.756, "C181": 1.904}, "iao_charge": 1.56, "Si 2p shift, eV": {"HSE06": 1.83, "r²SCAN": 1.84, "PBEsol": 1.68}, "parts_of_PBEsol's_shift_eV": {"initial_state": 1.06, "final_state": 0.62}, "change_eV": {"HSE06": -0.38, "r²SCAN": -0.41, "PBEsol": -0.37}, "parts_of_PBEsol's_change_eV": {"initial_state": 0.05, "final_state": -0.42}, "size_check_eV": -0.02}, {"atom": "C181", "which": "2.2 Å from the defect's centre", "place": "0.9 Å into the amorphous SiO₂ from interface 1", "bonds_angstrom": {"H182": 1.096, "Si211": 1.904, "Si178": 1.994, "Si168": 2.152}, "iao_charge": -0.91, "C 1s shift, eV": {"HSE06": 0.9, "r²SCAN": 0.89, "PBEsol": 0.79}, "parts_of_PBEsol's_shift_eV": {"initial_state": 0.87, "final_state": -0.08}, "change_eV": {"HSE06": 0.42, "r²SCAN": 0.41, "PBEsol": 0.4}, "parts_of_PBEsol's_change_eV": {"initial_state": 0.29, "final_state": 0.11}, "size_check_eV": -0.02}], "near_atoms_angstrom": {"O278": [0.58, 1.43, 0.45], "Si211": [1.81, 0.37, 0.14], "C181": [1.58, -1.07, -1.08], "H182": [1.36, -2.03, -0.6], "O234": [2.1, 0.06, 1.77], "Si178": [0.36, -0.88, -2.64], "N186": [-1.06, 2.49, -1.12], "Si205": [0.2, 2.94, -0.03], "O232": [-2.72, 0.22, -1.17], "Si210": [-2.43, 1.7, -0.62], "N189": [2.74, 1.38, -0.95], "O246": [-0.14, 0.5, 3.25], "O226": [-2.71, 1.81, 0.92], "C153": [0.63, 0.89, -3.25], "Si218": [1.47, 0.76, 3.15], "Si179": [-0.69, 2.16, -2.8], "C160": [-1.46, -1.34, -3.23]}, "PBEsol's initial-state changes of the near atoms' lines, with no hole, eV": {"O278 1s": 0.36, "Si211 2p": 0.05, "C181 1s": 0.29, "O234 1s": 0.24, "Si178 2p": 0.56, "N186 1s": 0.75, "Si205 2p": 0.51, "O232 1s": 0.9, "Si210 2p": 0.95, "N189 1s": -0.2, "O246 1s": 0.33, "O226 1s": 1.09, "C153 1s": 0.39, "Si218 2p": 0.33, "Si179 2p": 0.59, "C160 1s": 0.75}}, {"charge": "0", "net_spin_moment_mu_B": 0, "Fermi levels at which our DFT code's HSE06 has it lowest of the charges that stayed at the defect, in eV over the valence edge of 4H-SiC where that layer comes nearest, in a gap of 3.13 eV": [2.24, 3.13], "place": "2.0 Å into the amorphous SiO₂ from interface 1", "new_bonds_angstrom": {"Si210–Si211": 2.43}, "atoms_with_a_hole": [{"atom": "Si210", "which": "1.5 Å from the defect's centre", "place": "1.8 Å into the amorphous SiO₂ from interface 1", "bonds_angstrom": {"O226": 1.603, "O232": 1.633, "N186": 1.735, "Si211": 2.431}, "iao_charge": 1.31, "Si 2p shift, eV": {"HSE06": 1.22, "r²SCAN": 1.22, "PBEsol": 1.12}, "parts_of_PBEsol's_shift_eV": {"initial_state": 0.56, "final_state": 0.56}, "change_eV": {"HSE06": -0.69, "r²SCAN": -0.74, "PBEsol": -0.65}, "parts_of_PBEsol's_change_eV": {"initial_state": -0.14, "final_state": -0.51}, "size_check_eV": 0.0}, {"atom": "Si211", "which": "1.5 Å from the defect's centre", "place": "2.4 Å into the amorphous SiO₂ from interface 1", "bonds_angstrom": {"O278": 1.653, "O234": 1.664, "N189": 1.777, "Si210": 2.431}, "iao_charge": 1.25, "Si 2p shift, eV": {"HSE06": 1.4, "r²SCAN": 1.38, "PBEsol": 1.27}, "parts_of_PBEsol's_shift_eV": {"initial_state": 0.76, "final_state": 0.51}, "change_eV": {"HSE06": -0.81, "r²SCAN": -0.87, "PBEsol": -0.77}, "parts_of_PBEsol's_change_eV": {"initial_state": -0.26, "final_state": -0.51}, "size_check_eV": 0.0}, {"atom": "C181", "which": "3.0 Å from the defect's centre", "place": "0.5 Å into the amorphous SiO₂ from interface 1", "bonds_angstrom": {"H182": 1.091, "Si166": 2.0, "Si178": 2.013, "Si168": 2.025}, "iao_charge": -0.8, "C 1s shift, eV": {"HSE06": 0.61, "r²SCAN": 0.6, "PBEsol": 0.51}, "parts_of_PBEsol's_shift_eV": {"initial_state": 0.74, "final_state": -0.23}, "change_eV": {"HSE06": 0.14, "r²SCAN": 0.13, "PBEsol": 0.12}, "parts_of_PBEsol's_change_eV": {"initial_state": 0.16, "final_state": -0.04}, "size_check_eV": 0.0}], "near_atoms_angstrom": {"Si210": [-1.16, 0.86, -0.23], "Si211": [1.18, 0.82, 0.42], "O232": [-2.16, -0.04, -1.16], "O234": [1.74, 0.18, 1.86], "O226": [-2.02, 1.24, 1.07], "H182": [1.44, -2.14, -0.42], "O278": [0.76, 2.3, 1.03], "N186": [-0.83, 2.36, -1.03], "N189": [2.3, 1.35, -0.85], "C181": [1.45, -2.12, -1.51], "Si178": [0.35, -1.06, -2.82], "Si205": [0.12, 3.39, -0.01], "C153": [0.6, 0.81, -3.26], "O246": [-0.25, 0.79, 3.45], "Si179": [-0.68, 2.15, -2.74], "Si218": [1.38, 0.92, 3.3], "Si171": [2.29, 1.29, -2.62]}, "PBEsol's initial-state changes of the near atoms' lines, with no hole, eV": {"Si210 2p": -0.14, "Si211 2p": -0.26, "O232 1s": 0.06, "O234 1s": -0.06, "O226 1s": -0.02, "O278 1s": -0.01, "N186 1s": -0.02, "N189 1s": -0.07, "C181 1s": 0.16, "Si178 2p": 0.0, "Si205 2p": -0.07, "C153 1s": 0.0, "O246 1s": -0.07, "Si179 2p": -0.02, "Si218 2p": -0.01, "Si171 2p": -0.06}}], "agreement_of_the_functionals_on_the_changes": {"margin": 0.1, "all methods": {"on_each_atom's_sign": {"agree": 8, "disagree": 0, "too_close_to_tell": 1}, "on_each_pair's_order": {"agree": 35, "disagree": 0, "too_close_to_tell": 1}}, "r²SCAN against HSE06": {"on_each_atom's_sign": {"agree": 8, "disagree": 0, "too_close_to_tell": 1}, "on_each_pair's_order": {"agree": 35, "disagree": 0, "too_close_to_tell": 1}, "mean_difference": -0.0467, "mean_absolute_difference_as_percent_of_the_mean_size": 8.1, "mean_absolute_difference_in_changes_between_atoms_as_percent_of_their_mean_size": 4.5}, "PBEsol against HSE06": {"on_each_atom's_sign": {"agree": 7, "disagree": 0, "too_close_to_tell": 1}, "on_each_pair's_order": {"agree": 27, "disagree": 0, "too_close_to_tell": 1}, "mean_difference": -0.0213, "mean_absolute_difference_as_percent_of_the_mean_size": 7.8, "mean_absolute_difference_in_changes_between_atoms_as_percent_of_their_mean_size": 8.4}}, "median minutes for one hole on 32 CPUs, with each functional starting from the last one's orbitals": {"PBEsol": 3.1, "r²SCAN": 3.6, "HSE06": 18.7}, "run_times": ["single points of the ground state in VASP, in PBEsol, then r²SCAN, then HSE06, 4 runs (282 to 283 atoms): 2,504 to 3,264 s each on 32 vCPUs (AMD EPYC).", "single points with a core hole in VASP, in PBEsol, then r²SCAN, then HSE06, 17 runs (282 to 283 atoms): 1,154 to 3,843 s each on 32 vCPUs (AMD EPYC, Intel Xeon)."]}